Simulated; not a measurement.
{"formula": "Sr4SbPO", "space_group": "I4mm", "property": "band gap", "method": {"name": "HSE06, without phonons or spin–orbit coupling, but for the values that name the coupling", "program": "dft", "known_error": "In our tests on 150 semiconductors to which it gave 1 to 4 eV, HSE06 missed the measured gap by 0.3 eV on average, and was up to about 1 eV too narrow in ionic ones."}, "notes": ["The change that spin–orbit coupling makes to the gap is from HSE06 made self-consistent with it.", "In our tests on 16 gaps under 4 eV, HSE06 with the coupling was 0.2 eV narrower than measured on average, and it can be 1 eV narrower in an ionic crystal.", "Coordinates of k are in the reciprocal axes of the conventional cell."], "values": {"band_gap_eV": 1.78, "gap_type": "indirect", "valence_top_at": "Γ", "conduction_bottom_at": "zone-boundary point k = (0, 0, 1)", "least_direct_gap_eV": 1.81, "least_direct_gap_at": "zone-boundary point k = (0, 0, 1)", "band_gap_with_spin_orbit_eV": 1.64, "gap_type_with_spin_orbit": "indirect, but nearly direct", "least_direct_gap_with_spin_orbit_eV": 1.67}, "structure": {"cell": {"a": 4.847, "c": 16.954}, "sites": [["Sr", "2a", 0, 0, 0], ["Sr", "2a", 0, 0, 0.3536], ["Sr", "4b", 0, 0.5, 0.1599], ["Sb", "2a", 0, 0, 0.8045], ["P", "2a", 0, 0, 0.5336], ["O", "2a", 0, 0, 0.1452]], "relaxed_in": "r²SCAN+rVV10", "starting_structure": "a calculated one from the Open Quantum Materials Database"}, "ground_state": {"method": "r²SCAN+rVV10", "program": "dft", "energy_above_hull_meV_per_atom": 2, "band_gap_eV": 1.49, "band_gap_with_spin_orbit_eV": 1.36, "magnetic_order": "none"}, "run_times": {"this_property": ["HSE06 single point (7 atoms, 72 k-points): 14 s on 16 vCPUs (AMD EPYC).", "HSE06 single point with band energies (7 atoms, 25 k-points, bands at 1 k-point): 11 s on 16 vCPUs (AMD EPYC).", "HSE06+SOC single point with band energies (7 atoms, 25 k-points, bands at 1 k-point): 58 s on 16 vCPUs (AMD EPYC).", "Together these used 22 vCPU-minutes."]}}